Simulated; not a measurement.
{"formula": "La6AgTe5", "space_group": "C2/m", "property": "orbital make-up of the electronic states", "method": {"name": "r²SCAN+rVV10, with Löwdin's projections of the states", "program": "our DFT code", "known_error": "In our tests on 61 crystals, our DFT code and VASP agreed within 0.05 eV on a centre and 1 point on a share nine times in ten, but another choice of orbitals often changes a share by 10 to 60% of itself, and typically moves a centre by 0.1 eV, or by 0.3 for an early metal's d and 0.7 for a metal's p."}, "notes": ["Our DFT code projects the states on free atoms' orbitals, made orthogonal by Löwdin's method, and our own script averages over energy, so counts and shares are approximate.", "A shell's centre is the mean energy of the middle 80% of its filled states, over all its element's atoms, and its marks are the means around their 10% and 90% points. Its count includes its share of the bonds, so a formally empty shell has one too.", "Energies are from the Fermi level, and states are counted down to −12 eV, or −17 for La 5d, Te 5s and Te 5p. A shell may have gaps between its marks, so its centre is a mean and needn't be a level. Weight in a distant band can pull a mark far out, and the centre too.", "Densities of states are of both spins, and are converged to about 5%, except beside narrow peaks and in dips. Those at the Fermi level are averaged over about 0.1 eV, so beside a steep edge they take in its tail.", "The rest of the states lies in shells that aren't named, such as most elements' outer s, or in no orbital, as between the atoms. Most metals' empty p shells aren't projected on, so their neighbours' counts and shares take in part of that weight.", "The d shell of La is wide enough to take in part of the neighbours' states, so its weight in the filled states and at the Fermi level can be too high.", "The f shell of La is empty in the free atom, so its count is mixed in from other states, and its weight in the filled states and at the Fermi level depends much on the projection.", "These states are calculated without spin–orbit coupling, which would split Te 5p."], "structure": {"cell": {"a": 7.897, "b": 13.636, "c": 7.879, "beta": 109.54}, "sites": [["Ag", "2a", 0, 0, 0], ["La", "4i", 0.2434, 0, 0.7504], ["La", "8j", 0.2436, 0.1639, 0.2437], ["Te", "2d", 0, 0.5, 0.5], ["Te", "4g", 0, 0.3351, 0], ["Te", "4h", 0, 0.1719, 0.5]], "relaxed_in": "r²SCAN+rVV10", "starting_structure": "a calculated one from the Alexandria database"}, "values": {"filled_shells": {"Ag 4d": {"electrons_per_atom": 9.7, "centre_eV": -5.18, "lower_mark_eV": -5.3, "upper_mark_eV": -5.0}, "La 5d": {"electrons_per_atom": 2.2, "centre_eV": -2.58, "lower_mark_eV": null, "upper_mark_eV": -0.3}, "La 4f": {"electrons_per_atom": 0.2, "centre_eV": -2.23, "lower_mark_eV": -4.4, "upper_mark_eV": -0.1}, "Te 5s": {"electrons_per_atom": 1.6, "centre_eV": -12.12, "lower_mark_eV": -12.4, "upper_mark_eV": -11.9}, "Te 5p": {"electrons_per_atom": 4.3, "centre_eV": -3.87, "lower_mark_eV": -4.8, "upper_mark_eV": -3.1}}, "states_at_the_fermi_level_per_eV_per_atom": 0.59, "mean_states_per_eV_per_atom_in_ranges_from_the_fermi_level": {"−1.5 to 0 eV": 0.39, "−0.3 to 0 eV": 0.55, "0 to 0.3 eV": 0.66, "0 to 1.5 eV": 1.98}, "shares_at_the_fermi_level_percent": {"La 5d": 70, "La 4f": 12, "Te 5p": 6, "Ag 4d": 1, "the rest": 12}, "states_at_the_fermi_level_per_eV_per_atom_of_its_element": {"Ag 4d": 0.037, "La 5d": 0.82, "La 4f": 0.14, "Te 5s": 0.006, "Te 5p": 0.078}}, "ground_state": {"method": "r²SCAN+rVV10", "program": "our DFT code", "energy_above_hull_meV_per_atom": 13, "magnetic_order": "none"}, "notes_on_the_results": {"notes": ["Part of La 5d lies far down, among the s bands, which pull its lower mark down to −7.4 eV, so that isn't given as a value.", "Within 1.5 eV of the Fermi level the density of states, per eV and atom and averaged over about 0.1 eV, is highest (11.44) at the upper end of that range. Unaveraged, it is under 0.002, as in a gap or a very light band, from about −2.47 to −1.17 eV."]}, "run_times": {"this_property": ["Our DFT code, r²SCAN+rVV10 single point with density of states (12 atoms, 180 k-points, 900-point k-mesh for the density of states): 93 s on 16 vCPUs (AMD EPYC)."]}}